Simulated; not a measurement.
{"subject": "A step of wet etching: the Si–N bond of Si(OH)₃–N(CH₃)SiH₃, attacked in water by F⁻, with 3 further water molecules", "context": "The cluster is a free molecule that stands for one site of SiCN, with no lattice to hold it. The etchant is met in ammonium fluoride and buffered HF. Clusters and etchants are crossed systematically, so this needn't be a workable etch, and one step's rate isn't a film's etch rate.", "cluster_smiles": "C[N:2]([SiH3])[Si:1](O)(O)O", "etchant_smiles": "[F-:3]", "numbered_atoms": "1 is the centre, 2 leaves it, and 3 or an atom like it attacks. Protons on N, O, S and halogens are free to move, so the names are of the starting forms.", "total_charge": -1, "method": {"search": "A learned potential (OrbMol-v2), with a correction for the solvent that we fitted to DFT, searched at random for the complexes, intermediates and saddles, with protons passing directly or by way of the other molecules. It kept only paths on which the named etchant breaks the named bond, though a water may bind the centre too, and which leave the cluster's other bonds whole. So an attack by another of the molecules, on another bond or on a capping group may be faster. Most of that search ran on a quicker network that we taught to copy the potential, which then refined the lowest. All structures are closed shells, so no path by way of radicals, or of the solid's own electrons and holes, was searched.", "structures_and_vibrations": "B3LYP-D4 in PySCF, in a C-PCM continuum of water with SMD's radii (but at least 2 Å for metals), then converged the lowest candidates, followed each saddle downhill to both its ends by relaxations in short steps, and gave the vibrations, by differences of its forces. Its basis is def2-SVP on H to F, and def2-TZVP on heavier atoms without the main groups' f functions, with diffuse functions on N, chalcogens and halogens. Every structure, vibration and energy here is from DFT or beyond. ", "energies": "Final energies are single points by PySCF, in the def2-TZVPD basis with density fitting, in SMD's continuum of water at 25 °C, with SMD18's radii for Br and I and at least 2 Å for each metal. Elements past Kr have def2's scalar-relativistic core potentials, and there is no other relativity, no spin–orbit coupling and no counterpoise correction. The second continuum is C-PCM, with 1.2 times the van der Waals radii (1.32 Å for H, and at least 2.4 Å for metals) and no surface tensions. The values in a vacuum are on the same structures. There most ions with two or more negative charges don't bind their last electrons, which only the basis holds in. CCSD(T) is a composite estimate of its basis limit in a vacuum, with ωB97M-V's solvation energy added: Hartree–Fock in quadruple zeta, MP2's correlation extrapolated from triple and quadruple zeta (both by PySCF), and Psi4's DLPNO-CCSD(T) less its local MP2 in triple zeta, with its normal cut-offs, but for a tight one on pairs and looser ones on triples. The bases are jun-cc-pV(n+d)Z for H, B to F and Al to Cl, cc-pwCVnZ for the d block, and aug-cc-pwCVnZ less its highest diffuse shell for the heavier p block, with core potentials from Cu on. The d block's outer cores and the heavier p block's d shells are correlated, and other cores are frozen. On 14 small reactions of ours, the local approximation was 0.014 eV (0.6% of their mean size) from canonical CCSD(T) on average, and at most 0.04 eV (3%), and bound every complex a little too weakly.", "charges_and_bond_orders": "Charges, Wiberg's bond orders (both in intrinsic atomic orbitals) and frontier levels are ωB97M-V's in SMD. Atoms are numbered by their lines in that point's own structure, and angles are in degrees.", "free_energies": "A free energy adds to each method's energy the zero-point and thermal terms of a rigid rotor and harmonic oscillator, with Grimme's free-rotor entropy for soft modes, at 1 mol/L. Each state is the lowest arrangement that was found for it, with no symmetry number or entropy of conformers, so values are for one bond. Changes of conformer and of hydrogen bonds, the moves of protons away from an intermediate's centre or within the reactants' and products' complexes, and a metal's uptake of water are all taken to be fast.", "barriers_and_rates": "The barrier is the largest rise in free energy along the path, from the separate reactants, their complex, or any intermediate that is reached before that rise's top. B3LYP-D4, with estimated thermal terms, judges which minima off the path are so reached. But where such a minimum seemed deep enough to raise the barrier, and its way in lay within about 30 kJ/mol of that top, ωB97M-V at 25 °C settles it for all methods. Every method's barrier is along the path that is lowest by ωB97M-V, which needn't be its own lowest. Rates are Eyring's, with no tunnelling or recrossing. The continuum is that of pure water at 25 °C at every temperature, which is a rough stand-in for a hot or concentrated bath, and its own entropy is counted in the energy. Bringing molecules together costs a gas's entropy here, so a barrier from the separate reactants probably grows too fast with temperature, by roughly 15 kJ/mol in 100 K, and these rates give no reliable activation energy."}, "known_errors": "These calculations missed their check against measurements, in every method. On 31 measured rates of molecules in water, ωB97M-V's barriers are 13 kJ/mol (17%) off on average, which is over a hundredfold in rate. It orders 49 of 53 clearly different pairs of molecules' rates rightly, but its differences are about as far off as the measured ones are large. Against 19 etch rates of Si, Ge and their compounds, each taken as one site's barrier, it's 27 kJ/mol (30%) off, and orders only 16 of 21 clear pairs rightly, so it doesn't predict selectivities. Its 22 activation energies are 30 kJ/mol (51%) too low on average. No molecule tested an oxidation, fluoride's attack on Si, or any bond of Si or Ge but Si–O, and nothing tested HfO₂, ZrO₂, a low-k film or any III–V compound but AlN. For Si–N bonds, ωB97M-V's barriers are 38 kJ/mol (40%) too low on average against six etch rates of silicon nitride, and they wrongly make it faster than silica in dilute HF. In our own tests, three new searches in place of the one, with an earlier and less thorough way of following them up, moved 102 barriers by 4 kJ/mol (6%) on average, 13 of them by over 10, and by at most 26. Converging and vibrating the structures again in a triple-zeta basis on every atom moved 21 smaller cases' barriers by 1.2 kJ/mol (1.4%) on average, and by at most 4. The forces leave out the grid's response. Adding it, on a finer grid, moved 34 structures' free energies by 0.3 kJ/mol on average (0.4% of a typical barrier), and by at most 3.", "separate_reactants": {"about": "The zero of every level is the cluster alone at 1 mol/L, and the etchant together with its waters at 1 mol/L, each in the continuum.", "cluster": {"centre": "Si4", "centre's_charge": 1.9, "centre's_neighbours": [{"atoms": "Si4–N2", "group": "N(C)(Si), which leaves", "length_ang": 1.706, "bond_order": 0.76, "charge": -1.04, "hydrogen_bonds_accepted": 0}, {"atoms": "Si4–O5", "group": "OH", "length_ang": 1.644, "bond_order": 0.74, "charge": -0.92, "hydrogen_bonds_accepted": 0, "angle_from_the_leaving_atom": 114}, {"atoms": "Si4–O6", "group": "OH", "length_ang": 1.641, "bond_order": 0.74, "charge": -0.91, "hydrogen_bonds_accepted": 0, "angle_from_the_leaving_atom": 111}, {"atoms": "Si4–O7", "group": "OH", "length_ang": 1.643, "bond_order": 0.74, "charge": -0.92, "hydrogen_bonds_accepted": 0, "angle_from_the_leaving_atom": 108}], "highest_filled_eV": -9.445, "lowest_empty_eV": 0.72}, "etchant_with_its_waters": {"molecules": "F⁻ + 3 H₂O", "highest_filled_eV": -11.043, "imaginary_modes_counted_as_real_per_cm": ["44i"]}}, "mechanism": "associative: the centre takes a new group, and the bond breaks afterwards", "lowest_path_found": [{"point": "the reactants' complex", "molecules": "Si₂CH₉NO₃ + F⁻ + 3 H₂O", "free_energy_at_25_C_kJ_per_mol": {"ωB97M-V": 15.5, "PBE0-D3(BJ)": 11.8, "r²SCAN-D4": 5.9, "LC-ωPBE-D3(BJ)": 21.9, "ωB97M-V in C-PCM": 6.5}, "energy_without_thermal_terms_by_ωB97M-V_kJ_per_mol": -61.3, "centre": "Si4", "centre's_charge": 1.86, "centre's_neighbours": [{"atoms": "Si4–N2", "group": "N(C)(Si), which leaves", "length_ang": 1.713, "bond_order": 0.76, "charge": -1.03, "hydrogen_bonds_accepted": 0}, {"atoms": "Si4–O5", "group": "OH", "length_ang": 1.642, "bond_order": 0.75, "charge": -0.94, "hydrogen_bonds_accepted": 0, "angle_from_the_leaving_atom": 107}, {"atoms": "Si4–O6", "group": "OH", "length_ang": 1.651, "bond_order": 0.74, "charge": -0.94, "hydrogen_bonds_accepted": 0, "angle_from_the_leaving_atom": 110}, {"atoms": "Si4–O7", "group": "OH", "length_ang": 1.64, "bond_order": 0.76, "charge": -0.96, "hydrogen_bonds_accepted": 0, "angle_from_the_leaving_atom": 108}]}, {"point": "saddle 1", "what": "Between the two ends of its descents, Si4–F8 forms.", "unstable_mode_per_cm": "120i", "that_mode_mostly_changes": ["Si4–F8"], "free_energy_at_25_C_kJ_per_mol": {"ωB97M-V": 46.4, "PBE0-D3(BJ)": 53.4, "r²SCAN-D4": 44.5, "LC-ωPBE-D3(BJ)": 57.8, "ωB97M-V in C-PCM": 41.0}, "energy_without_thermal_terms_by_ωB97M-V_kJ_per_mol": -33.4, "centre": "Si4", "centre's_charge": 1.85, "centre's_neighbours": [{"atoms": "Si4–N2", "group": "N(C)(Si), which leaves", "length_ang": 1.733, "bond_order": 0.73, "charge": -1.02, "hydrogen_bonds_accepted": 0}, {"atoms": "Si4–O5", "group": "OH", "length_ang": 1.679, "bond_order": 0.68, "charge": -0.89, "hydrogen_bonds_accepted": 1, "angle_from_the_leaving_atom": 117}, {"atoms": "Si4–O6", "group": "OH", "length_ang": 1.669, "bond_order": 0.71, "charge": -0.92, "hydrogen_bonds_accepted": 0, "angle_from_the_leaving_atom": 120}, {"atoms": "Si4–O7", "group": "OH", "length_ang": 1.675, "bond_order": 0.69, "charge": -0.96, "hydrogen_bonds_accepted": 0, "angle_from_the_leaving_atom": 104}, {"atoms": "Si4–F8", "group": "F(Si)", "length_ang": 2.147, "bond_order": 0.21, "charge": -0.65, "hydrogen_bonds_accepted": 1, "angle_from_the_leaving_atom": 78}]}, {"point": "intermediate 1", "what": "an adduct", "molecules": "Si₂CH₉NO₃F⁻ + 3 H₂O", "free_energy_at_25_C_kJ_per_mol": {"ωB97M-V": 33.3, "PBE0-D3(BJ)": 38.0, "r²SCAN-D4": 29.7, "LC-ωPBE-D3(BJ)": 42.4, "ωB97M-V in C-PCM": 27.7}, "energy_without_thermal_terms_by_ωB97M-V_kJ_per_mol": -56.0, "centre": "Si4", "centre's_charge": 1.86, "centre's_neighbours": [{"atoms": "Si4–N2", "group": "N(C)(Si), which leaves", "length_ang": 1.763, "bond_order": 0.69, "charge": -1.01, "hydrogen_bonds_accepted": 1}, {"atoms": "Si4–O5", "group": "OH", "length_ang": 1.7, "bond_order": 0.66, "charge": -0.88, "hydrogen_bonds_accepted": 1, "angle_from_the_leaving_atom": 120}, {"atoms": "Si4–O6", "group": "OH", "length_ang": 1.77, "bond_order": 0.52, "charge": -0.88, "hydrogen_bonds_accepted": 1, "angle_from_the_leaving_atom": 89}, {"atoms": "Si4–O7", "group": "OH", "length_ang": 1.693, "bond_order": 0.69, "charge": -0.93, "hydrogen_bonds_accepted": 0, "angle_from_the_leaving_atom": 121}, {"atoms": "Si4–F8", "group": "F", "length_ang": 1.743, "bond_order": 0.48, "charge": -0.66, "hydrogen_bonds_accepted": 0, "angle_from_the_leaving_atom": 93}]}, {"point": "saddle 2", "what": "Between the two ends of its descents, H22 moves from O9 to N2.", "unstable_mode_per_cm": "1044i", "that_mode_mostly_changes": ["O9–H22", "N2–H22"], "free_energy_at_25_C_kJ_per_mol": {"ωB97M-V": 61.6, "PBE0-D3(BJ)": 61.7, "r²SCAN-D4": 48.4, "LC-ωPBE-D3(BJ)": 66.4, "ωB97M-V in C-PCM": 56.6}, "energy_without_thermal_terms_by_ωB97M-V_kJ_per_mol": -16.7, "centre": "Si4", "centre's_charge": 1.87, "centre's_neighbours": [{"atoms": "Si4–N2", "group": "NH(C)(Si), which leaves", "length_ang": 1.895, "bond_order": 0.5, "charge": -0.89, "hydrogen_bonds_accepted": 0}, {"atoms": "Si4–O5", "group": "OH", "length_ang": 1.68, "bond_order": 0.69, "charge": -0.89, "hydrogen_bonds_accepted": 1, "angle_from_the_leaving_atom": 91}, {"atoms": "Si4–O6", "group": "OH", "length_ang": 1.686, "bond_order": 0.66, "charge": -0.88, "hydrogen_bonds_accepted": 1, "angle_from_the_leaving_atom": 88}, {"atoms": "Si4–O7", "group": "OH", "length_ang": 1.676, "bond_order": 0.7, "charge": -0.92, "hydrogen_bonds_accepted": 0, "angle_from_the_leaving_atom": 91}, {"atoms": "Si4–F8", "group": "F", "length_ang": 1.754, "bond_order": 0.48, "charge": -0.66, "hydrogen_bonds_accepted": 0, "angle_from_the_leaving_atom": 178}], "other_changing_bonds": [{"atoms": "N2–H22", "length_ang": 1.26, "bond_order": 0.46}, {"atoms": "O9–H22", "length_ang": 1.273, "bond_order": 0.39}]}, {"point": "intermediate 2", "what": "an adduct", "molecules": "Si₂CH₁₀NO₃F + OH⁻ + 2 H₂O", "free_energy_at_25_C_kJ_per_mol": {"ωB97M-V": 47.1, "PBE0-D3(BJ)": 52.6, "r²SCAN-D4": 38.8, "LC-ωPBE-D3(BJ)": 53.9, "ωB97M-V in C-PCM": 46.6}, "energy_without_thermal_terms_by_ωB97M-V_kJ_per_mol": -34.7, "centre": "Si4", "centre's_charge": 1.89, "centre's_neighbours": [{"atoms": "Si4–N2", "group": "NH(C)(Si), which leaves", "length_ang": 2.048, "bond_order": 0.36, "charge": -0.79, "hydrogen_bonds_accepted": 0}, {"atoms": "Si4–O5", "group": "OH", "length_ang": 1.642, "bond_order": 0.77, "charge": -0.97, "hydrogen_bonds_accepted": 0, "angle_from_the_leaving_atom": 91}, {"atoms": "Si4–O6", "group": "OH", "length_ang": 1.681, "bond_order": 0.66, "charge": -0.89, "hydrogen_bonds_accepted": 1, "angle_from_the_leaving_atom": 84}, {"atoms": "Si4–O7", "group": "OH", "length_ang": 1.668, "bond_order": 0.71, "charge": -0.92, "hydrogen_bonds_accepted": 0, "angle_from_the_leaving_atom": 86}, {"atoms": "Si4–F8", "group": "F", "length_ang": 1.708, "bond_order": 0.51, "charge": -0.65, "hydrogen_bonds_accepted": 0, "angle_from_the_leaving_atom": 175}]}, {"point": "saddle 3", "what": "Between the two ends of its descents, H19 moves from O6 to O9.", "unstable_mode_per_cm": "724i", "that_mode_mostly_changes": ["O9–H19", "O6–H19"], "free_energy_at_25_C_kJ_per_mol": {"ωB97M-V": 51.6, "PBE0-D3(BJ)": 54.8, "r²SCAN-D4": 40.2, "LC-ωPBE-D3(BJ)": 57.7, "ωB97M-V in C-PCM": 52.4}, "energy_without_thermal_terms_by_ωB97M-V_kJ_per_mol": -25.2, "centre": "Si4", "centre's_charge": 1.87, "centre's_neighbours": [{"atoms": "Si4–N2", "group": "NH(C)(Si), which leaves", "length_ang": 2.074, "bond_order": 0.34, "charge": -0.78, "hydrogen_bonds_accepted": 0}, {"atoms": "Si4–O5", "group": "OH", "length_ang": 1.681, "bond_order": 0.68, "charge": -0.92, "hydrogen_bonds_accepted": 0, "angle_from_the_leaving_atom": 83}, {"atoms": "Si4–O6", "group": "OH", "length_ang": 1.614, "bond_order": 0.86, "charge": -1.05, "hydrogen_bonds_accepted": 0, "angle_from_the_leaving_atom": 91}, {"atoms": "Si4–O7", "group": "OH", "length_ang": 1.685, "bond_order": 0.66, "charge": -0.89, "hydrogen_bonds_accepted": 1, "angle_from_the_leaving_atom": 86}, {"atoms": "Si4–F8", "group": "F", "length_ang": 1.722, "bond_order": 0.5, "charge": -0.65, "hydrogen_bonds_accepted": 0, "angle_from_the_leaving_atom": 173}], "other_changing_bonds": [{"atoms": "O6–H19", "length_ang": 1.176, "bond_order": 0.46}, {"atoms": "O9–H19", "length_ang": 1.244, "bond_order": 0.4}]}, {"point": "intermediate 3", "what": "an adduct", "molecules": "Si₂CH₉NO₃F⁻ + 3 H₂O", "free_energy_at_25_C_kJ_per_mol": {"ωB97M-V": 35.7, "PBE0-D3(BJ)": 39.5, "r²SCAN-D4": 29.7, "LC-ωPBE-D3(BJ)": 42.3, "ωB97M-V in C-PCM": 34.8}, "energy_without_thermal_terms_by_ωB97M-V_kJ_per_mol": -44.3, "centre": "Si4", "centre's_charge": 1.86, "centre's_neighbours": [{"atoms": "Si4–N2", "group": "NH(C)(Si), which leaves", "length_ang": 2.082, "bond_order": 0.33, "charge": -0.79, "hydrogen_bonds_accepted": 0}, {"atoms": "Si4–O5", "group": "O", "length_ang": 1.606, "bond_order": 0.87, "charge": -1.06, "hydrogen_bonds_accepted": 2, "angle_from_the_leaving_atom": 87}, {"atoms": "Si4–O6", "group": "OH", "length_ang": 1.679, "bond_order": 0.69, "charge": -0.93, "hydrogen_bonds_accepted": 0, "angle_from_the_leaving_atom": 86}, {"atoms": "Si4–O7", "group": "OH", "length_ang": 1.692, "bond_order": 0.66, "charge": -0.9, "hydrogen_bonds_accepted": 1, "angle_from_the_leaving_atom": 85}, {"atoms": "Si4–F8", "group": "F", "length_ang": 1.725, "bond_order": 0.5, "charge": -0.65, "hydrogen_bonds_accepted": 0, "angle_from_the_leaving_atom": 175}]}, {"point": "saddle 4", "what": "Between the two ends of its descents, Si4–N2 breaks.", "unstable_mode_per_cm": "175i", "that_mode_mostly_changes": ["N2–Si4"], "free_energy_at_25_C_kJ_per_mol": {"ωB97M-V": 38.4, "PBE0-D3(BJ)": 43.8, "r²SCAN-D4": 33.0, "LC-ωPBE-D3(BJ)": 48.5, "ωB97M-V in C-PCM": 37.0}, "energy_without_thermal_terms_by_ωB97M-V_kJ_per_mol": -40.0, "centre": "Si4", "centre's_charge": 1.88, "centre's_neighbours": [{"atoms": "Si4–N2", "group": "NH(C)(Si), which leaves", "length_ang": 2.353, "bond_order": 0.2, "charge": -0.81, "hydrogen_bonds_accepted": 0}, {"atoms": "Si4–O5", "group": "O", "length_ang": 1.588, "bond_order": 0.93, "charge": -1.07, "hydrogen_bonds_accepted": 2, "angle_from_the_leaving_atom": 85}, {"atoms": "Si4–O6", "group": "OH", "length_ang": 1.668, "bond_order": 0.7, "charge": -0.92, "hydrogen_bonds_accepted": 0, "angle_from_the_leaving_atom": 82}, {"atoms": "Si4–O7", "group": "OH", "length_ang": 1.68, "bond_order": 0.67, "charge": -0.89, "hydrogen_bonds_accepted": 1, "angle_from_the_leaving_atom": 80}, {"atoms": "Si4–F8", "group": "F", "length_ang": 1.695, "bond_order": 0.53, "charge": -0.64, "hydrogen_bonds_accepted": 0, "angle_from_the_leaving_atom": 172}]}, {"point": "the products' complex", "molecules": "SiH₂O₃F⁻ + SiCH₇N + 3 H₂O", "free_energy_at_25_C_kJ_per_mol": {"ωB97M-V": -6.8, "PBE0-D3(BJ)": -12.1, "r²SCAN-D4": -21.0, "LC-ωPBE-D3(BJ)": 1.1, "ωB97M-V in C-PCM": -11.4}, "energy_without_thermal_terms_by_ωB97M-V_kJ_per_mol": -78.2, "centre": "Si4", "centre's_charge": 1.91, "centre's_neighbours": [{"atoms": "Si4–N2", "group": "NH(C)(Si), which leaves", "length_ang": 3.665, "bond_order": 0, "charge": -0.84, "hydrogen_bonds_accepted": 1}, {"atoms": "Si4–O5", "group": "OH", "length_ang": 1.646, "bond_order": 0.73, "charge": -0.96, "hydrogen_bonds_accepted": 0}, {"atoms": "Si4–O6", "group": "OH", "length_ang": 1.642, "bond_order": 0.74, "charge": -0.96, "hydrogen_bonds_accepted": 0}, {"atoms": "Si4–O7", "group": "O", "length_ang": 1.58, "bond_order": 0.98, "charge": -1.1, "hydrogen_bonds_accepted": 2}, {"atoms": "Si4–F8", "group": "F", "length_ang": 1.638, "bond_order": 0.57, "charge": -0.61, "hydrogen_bonds_accepted": 0}]}], "barrier": {"at_25_C_kJ_per_mol": {"ωB97M-V": 61.6, "PBE0-D3(BJ)": 61.7, "r²SCAN-D4": 48.4, "LC-ωPBE-D3(BJ)": 66.4, "ωB97M-V in C-PCM": 56.6}, "range_over_the_methods_kJ_per_mol": 18.0, "that_range_as_percent_of_ωB97M-V's_barrier": 29, "by_ωB97M-V_it_runs": "from the separate reactants to saddle 2", "its_parts_by_ωB97M-V_kJ_per_mol": {"energy_in_a_vacuum": -85.5, "the_continuum": 68.8, "zero_point_energy": 10.5, "thermal_enthalpy": -9.1, "minus_T_times_entropy": 76.8}, "the_same_rise_by_the_structures'_B3LYP-D4_kJ_per_mol": 74.9}, "rates": [{"celsius": 25, "barrier_by_ωB97M-V_kJ_per_mol": 61.6, "log10_of_the_rate_per_second_with_1_mol_per_L_of_etchant": {"ωB97M-V": 2.0, "PBE0-D3(BJ)": 2.0, "r²SCAN-D4": 4.3, "LC-ωPBE-D3(BJ)": 1.2, "ωB97M-V in C-PCM": 2.9}, "log10_of_the_dilute_rate_constant_from_the_separate_reactants_by_ωB97M-V_L_per_mol_s": 2.0}, {"celsius": 80, "barrier_by_ωB97M-V_kJ_per_mol": 74.7, "log10_of_the_rate_per_second_with_1_mol_per_L_of_etchant": {"ωB97M-V": 1.8, "PBE0-D3(BJ)": 1.8, "r²SCAN-D4": 3.8, "LC-ωPBE-D3(BJ)": 1.1, "ωB97M-V in C-PCM": 2.6}}], "net_reaction": {"about": "That bond's reaction with the neutral reagent, between separate molecules in the continuum with no explicit water, each at 1 mol/L but for water, which is pure. Against eight measured equilibria, ωB97M-V's net reactions are 28 kJ/mol (109%) too favourable for the four in which HF replaces a borate's OH, and 6 (47%) off on average for the rest. Against the NBS tables (Wagman et al., J. Phys. Chem. Ref. Data 11, Suppl. 2, 1982), ωB97M-V in SMD hydrates a lone HF 14 kJ/mol (43%) too weakly, and a water 4 kJ/mol (16%) too strongly, which by itself makes the side with HF too high.", "smiles": "CN([SiH3])[Si](O)(O)O + F >> CN[SiH3] + O[Si](O)(O)F", "free_energy_at_25_C_kJ_per_mol": {"ωB97M-V": -78.5, "PBE0-D3(BJ)": -76.1, "r²SCAN-D4": -84.4, "LC-ωPBE-D3(BJ)": -74.0, "CCSD(T)": -78.4, "ωB97M-V in C-PCM": -79.1}, "energy_without_thermal_terms_by_ωB97M-V_kJ_per_mol": -68.4}, "other_saddles_or_held_points": {"about": "These are the structures' own B3LYP-D4 energies, with no thermal terms, above the reactants' complex. None is on the paths above.", "list": [{"between": ["the reactants' complex", "intermediate 3"], "is_a_saddle": true, "energy_kJ_per_mol": 71.6, "changing_bonds_ang": ["Si–F 2.37"]}, {"between": ["intermediate 3", "intermediate 1"], "is_a_saddle": true, "energy_kJ_per_mol": 77.9, "changing_bonds_ang": ["N–H 1.23", "O–H 1.30"]}, {"between": ["the products' complex", "intermediate 1"], "is_a_saddle": true, "energy_kJ_per_mol": 80.3, "changing_bonds_ang": ["N–Si 1.96", "N–H 1.22", "O–H 1.30"]}]}, "starts_in_the_search": 9562, "series": ["Si(OH)₃ bound to N, in which what changes is the group that leaves", "Si(OH)₃–N(CH₃)SiH₃ with each etchant"], "structures_ang": {"the separate cluster": ["C -0.378 1.606 0.671", "N -0.130 0.164 0.416", "Si -0.343 -0.855 1.806", "Si 0.340 -0.279 -1.163", "O -0.777 0.086 -2.314", "O 0.600 -1.896 -1.277", "O 1.667 0.607 -1.555", "H -1.318 1.751 1.228", "H 0.442 2.060 1.254", "H -0.470 2.164 -0.272", "H 0.502 -0.369 2.930", "H 0.029 -2.247 1.472", "H -1.755 -0.811 2.272", "H -1.658 -0.310 -2.240", "H 1.299 -2.305 -0.745", "H 1.951 0.633 -2.481"], "the reactants' complex": ["C 2.011 0.218 2.592", "N 1.673 0.945 1.346", "Si 2.360 2.529 1.192", "Si 0.552 0.200 0.287", "O 0.013 1.353 -0.751", "O 1.300 -1.010 -0.549", "O -0.666 -0.435 1.184", "F -2.222 -2.096 -0.010", "O -0.609 -2.347 -1.988", "O -3.683 -0.286 -1.165", "O -1.468 0.243 -2.744", "H 1.326 0.473 3.419", "H 3.037 0.456 2.915", "H 1.966 -0.871 2.439", "H 1.701 3.528 2.080", "H 2.260 3.007 -0.205", "H 3.789 2.471 1.599", "H -0.513 1.020 -1.526", "H 0.718 -1.586 -1.102", "H -1.275 -1.104 0.749", "H -0.547 -3.244 -2.349", "H -1.284 -2.377 -1.246", "H -3.838 0.416 -0.516", "H -3.171 -0.988 -0.672", "H -1.109 -0.669 -2.724", "H -2.322 0.152 -2.255"], "saddle 1": ["C -0.216 2.347 0.192", "N 0.694 1.193 0.274", "Si 2.244 1.252 -0.516", "Si 0.205 -0.220 1.150", "O -0.258 -1.554 0.242", "O 0.891 -0.561 2.633", "O -1.292 0.188 1.780", "F 2.179 -0.761 0.501", "O -2.345 -1.386 -1.494", "O 1.979 -2.769 -1.138", "O -3.489 0.556 0.053", "H -0.469 2.745 1.188", "H 0.254 3.161 -0.378", "H -1.162 2.097 -0.316", "H 3.470 1.344 0.324", "H 2.476 0.365 -1.688", "H 2.206 2.614 -1.161", "H 0.439 -2.012 -0.267", "H 1.822 -0.809 2.540", "H -2.036 0.345 1.161", "H -2.810 -2.236 -1.487", "H -1.589 -1.499 -0.863", "H 2.272 -2.001 -0.588", "H 2.028 -2.453 -2.053", "H -4.290 0.214 0.477", "H -3.201 -0.162 -0.565"], "intermediate 1": ["C 0.791 1.734 -1.767", "N 0.180 0.563 -1.109", "Si -1.476 0.182 -1.509", "Si 1.143 -0.764 -0.459", "O 1.633 -0.732 1.169", "O -0.357 -1.584 0.000", "O 1.564 -2.098 -1.411", "F 2.646 0.005 -0.891", "O -0.018 0.076 3.207", "O -2.058 -1.459 2.074", "O -0.384 2.167 1.335", "H 1.559 2.189 -1.127", "H 1.267 1.479 -2.730", "H 0.029 2.503 -1.966", "H -1.678 -1.037 -2.336", "H -2.424 0.155 -0.367", "H -1.934 1.317 -2.368", "H 2.489 -0.294 1.282", "H -0.442 -2.467 -0.386", "H 2.417 -1.991 -1.854", "H 0.628 -0.249 2.533", "H -0.829 -0.432 2.982", "H -2.798 -0.907 1.780", "H -1.448 -1.499 1.288", "H -0.304 1.533 2.081", "H -0.196 1.611 0.548"], "saddle 2": ["C 1.648 0.004 1.166", "N 0.284 -0.291 0.642", "Si -0.726 -1.129 1.844", "Si 0.271 -1.097 -1.073", "O 0.900 0.298 -1.766", "O -1.394 -1.297 -0.901", "O 1.318 -2.298 -0.551", "F 0.188 -1.845 -2.656", "O -0.743 2.023 0.603", "O 1.242 2.968 -0.918", "O -2.871 1.146 -0.771", "H 1.589 0.734 1.988", "H 2.151 -0.900 1.541", "H 2.268 0.435 0.370", "H -0.651 -2.602 1.719", "H -0.197 -0.752 3.181", "H -2.130 -0.678 1.760", "H 1.040 0.211 -2.720", "H -1.798 -1.819 -1.610", "H 1.536 -2.939 -1.243", "H 0.505 2.782 -0.274", "H -0.247 0.850 0.588", "H 1.324 2.087 -1.335", "H -0.849 2.281 1.530", "H -2.157 1.581 -0.229", "H -2.504 0.246 -0.884"], "intermediate 2": ["C 1.971 -0.171 0.668", "N 0.533 -0.431 0.369", "Si -0.276 -1.444 1.619", "Si 0.185 -1.032 -1.558", "O 0.534 0.476 -2.107", "O -1.371 -1.325 -0.995", "O 1.390 -2.157 -1.299", "F -0.158 -1.651 -3.111", "O -0.137 2.329 -0.439", "O -0.226 2.422 2.193", "O -2.595 1.273 -0.426", "H 2.070 0.448 1.570", "H 2.499 -1.120 0.825", "H 2.435 0.352 -0.177", "H -0.187 -2.866 1.236", "H 0.473 -1.237 2.882", "H -1.669 -0.995 1.796", "H 0.331 1.260 -1.479", "H -1.954 -1.758 -1.637", "H 1.534 -2.742 -2.056", "H -0.079 3.219 -0.814", "H 0.077 0.491 0.387", "H -1.128 2.141 2.406", "H -0.194 2.428 1.183", "H -1.710 1.747 -0.444", "H -2.347 0.344 -0.591"], "saddle 3": ["C -0.434 -0.360 1.964", "N 0.043 -0.509 0.559", "Si 0.168 -2.250 0.120", "Si 1.752 0.544 0.041", "O 2.523 -0.659 0.927", "O 1.431 0.360 -1.529", "O 1.051 1.835 0.868", "F 3.227 1.407 -0.174", "O -0.666 -0.290 -2.544", "O -2.689 0.439 -1.092", "O -1.532 2.684 0.134", "H 0.378 -0.617 2.656", "H -1.294 -1.018 2.165", "H -0.740 0.676 2.141", "H 1.040 -2.459 -1.048", "H 0.679 -2.964 1.307", "H -1.204 -2.726 -0.178", "H 3.483 -0.548 0.970", "H 0.415 0.014 -2.009", "H 1.623 2.616 0.892", "H -1.958 0.119 -1.720", "H -0.625 -1.208 -2.845", "H -0.679 -0.102 -0.045", "H -3.413 0.732 -1.663", "H -0.634 2.385 0.395", "H -1.945 1.898 -0.290"], "intermediate 3": ["C 0.539 -2.600 0.137", "N 0.388 -1.139 0.342", "Si 1.869 -0.259 0.854", "Si -0.455 -0.002 -1.184", "O 0.037 1.289 -0.366", "O 0.591 -0.826 -2.207", "O -1.890 -0.795 -0.763", "F -1.225 0.802 -2.503", "O 1.556 3.094 -1.460", "O -2.683 -0.260 1.885", "O -1.113 2.047 1.831", "H -0.393 -3.012 -0.272", "H 0.774 -3.114 1.082", "H 1.349 -2.794 -0.579", "H 2.639 0.248 -0.295", "H 2.715 -1.297 1.513", "H 1.575 0.765 1.873", "H -0.305 -1.005 1.086", "H 0.488 -0.566 -3.133", "H -2.626 -0.569 -1.350", "H 0.961 3.751 -1.849", "H 0.942 2.395 -1.058", "H -2.507 -0.524 0.956", "H -2.161 0.571 1.977", "H -0.644 1.757 0.976", "H -0.421 2.045 2.507"], "saddle 4": ["C 0.226 -2.611 0.224", "N 0.284 -1.153 0.441", "Si 1.858 -0.479 0.876", "Si -0.571 0.152 -1.320", "O 0.010 1.389 -0.511", "O 0.444 -0.823 -2.216", "O -1.989 -0.579 -0.793", "F -1.288 0.897 -2.663", "O 2.051 2.800 -1.333", "O -2.612 -0.048 1.899", "O -0.903 2.151 1.793", "H -0.764 -2.891 -0.163", "H 0.418 -3.181 1.149", "H 0.977 -2.907 -0.523", "H 2.642 -0.138 -0.329", "H 2.622 -1.523 1.618", "H 1.695 0.687 1.766", "H -0.405 -0.898 1.153", "H 0.368 -0.676 -3.170", "H -2.748 -0.395 -1.366", "H 1.671 3.592 -1.740", "H 1.254 2.255 -1.038", "H -2.040 0.751 1.979", "H -2.509 -0.292 0.955", "H -0.525 1.852 0.898", "H -0.166 2.069 2.414"], "the products' complex": ["C -0.937 0.964 3.219", "N -0.286 0.527 1.976", "Si 0.545 -0.999 1.920", "Si -1.504 0.225 -1.467", "O -1.430 -1.415 -1.594", "O -2.190 0.572 -0.016", "O -0.153 0.978 -1.792", "F -2.687 0.678 -2.505", "O 2.073 -0.306 -2.227", "O 0.639 -2.458 -3.048", "O 1.019 2.498 0.041", "H -1.563 1.850 3.028", "H -0.216 1.218 4.018", "H -1.594 0.166 3.599", "H 1.598 -1.146 2.965", "H -0.446 -2.085 2.127", "H 1.172 -1.117 0.584", "H -0.720 -1.803 -2.165", "H -1.544 0.529 0.751", "H 1.264 -1.720 -2.818", "H 2.435 -0.513 -1.352", "H 1.218 0.205 -2.040", "H 0.523 -2.401 -4.008", "H 0.245 1.289 1.535", "H 1.966 2.330 -0.072", "H 0.574 1.934 -0.659"]}, "run_times": ["search by a learned potential (OrbMol-v2) plus a model of solvation (26 atoms): 777 s on 32 vCPUs (AMD EPYC).", "convergence of saddles, with the descents to their ends, by B3LYP-D4 in C-PCM water, in PySCF, 7 runs (26 atoms): 601 to 823 s each on 8 vCPUs (AMD EPYC, Intel Xeon).", "relaxation of the lowest candidates by B3LYP-D4 in C-PCM water, in PySCF, 5 runs (26 atoms): 296 to 520 s each on 8 vCPUs (AMD EPYC, Intel Xeon).", "vibrations by B3LYP-D4 in C-PCM water, in PySCF, 10 runs (16 to 26 atoms): 153 to 1,457 s each on 16 vCPUs (AMD EPYC, Intel Xeon).", "def2-TZVPD single points in PySCF, in four functionals in SMD water, and in ωB97M-V also in C-PCM and a vacuum, 18 runs (2 to 26 atoms): 11 to 1,147 s each on 4 vCPUs (AMD EPYC, Intel Xeon).", "search by a learned potential (OrbMol-v2) plus a model of solvation, 2 runs (10 to 16 atoms): 170 to 222 s each on 16 vCPUs (AMD EPYC, Intel Xeon).", "relaxation of the lowest candidates by B3LYP-D4 in C-PCM water, in PySCF, 5 runs (2 to 16 atoms): 12 to 235 s each on 4 vCPUs (AMD EPYC, Intel Xeon).", "vibrations by B3LYP-D4 in C-PCM water, in PySCF, 4 runs (2 to 10 atoms): 7 to 92 s each on 4 vCPUs (AMD EPYC, Intel Xeon).", "search by a learned potential (OrbMol-v2) plus a model of solvation, 3 runs (2 to 10 atoms): 11 to 142 s each on 4 vCPUs (AMD EPYC)."]}